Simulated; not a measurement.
{"material": "amorphous Ge₅S₇₁Se₂₄", "nominal_atomic_percent": {"Ge": 5.0, "S": 71.0, "Se": 24.0}, "how_its_cells_were_made": "A learned potential (a NEP) cooled 6 melts of about 100 atoms (starting temperature 1200 K) at 0.7 K/ps, under 0.3 GPa, and another, PET-MAD, annealed them. VASP, in r²SCAN+rVV10 without spin, then relaxed each glass's atoms and volume at 0 K. The melts were cooled under a load, which was chosen to bring six trial glasses near their measured densities. So fast a quench leaves more disorder than a real glass has, and the composition may really crystallise or unmix.", "cell": "Number 4 of 6. One cell's values scatter about the glass's.", "atoms_in_the_cell": {"Ge": 5, "S": 71, "Se": 24}, "structure": {"method": "A learned potential's quench, last relaxed in r²SCAN+rVV10 by our DFT code.", "cubic_cell_side_angstrom": 14.15, "positions_angstrom": {"Ge": [[12.67, 0.49, 5.78], [10.9, 6.01, 11.47], [13.46, 11.16, 10.19], [12.26, 8.65, 11.17], [9.94, 13.44, 13.07]], "S": [[4.15, 13.01, 11.5], [11.45, 4.11, 12.59], [2.3, 4.78, 1.65], [1.48, 4.17, 10.47], [12.7, 4.59, 3.19], [1.93, 7.04, 13.46], [6.49, 11.88, 13.57], [2.28, 13.52, 0.49], [8.38, 3.04, 3.16], [9.54, 11.28, 12.6], [4.02, 12.48, 4.81], [8.13, 9.29, 1.3], [6.25, 0.64, 6.81], [3.93, 2.78, 5.01], [4.23, 4.55, 6.03], [4.67, 11.35, 10.36], [8.68, 3.54, 1.17], [4.24, 7.72, 7.43], [13.53, 2.74, 8.02], [2.53, 13.93, 10.63], [9.27, 8.52, 7.77], [8.62, 14.14, 0.58], [11.88, 6.01, 1.92], [0.26, 2.81, 11.6], [13.74, 9.07, 6.04], [12.0, 11.57, 3.39], [1.61, 10.38, 2.92], [6.1, 3.78, 12.77], [10.75, 0.19, 4.68], [7.76, 8.55, 6.38], [6.43, 9.19, 2.42], [0.92, 10.53, 1.02], [3.01, 5.29, 13.92], [13.7, 7.89, 7.67], [14.01, 9.83, 11.9], [0.96, 2.14, 6.9], [2.48, 7.58, 4.62], [2.85, 13.86, 3.73], [4.82, 8.77, 12.85], [4.84, 2.95, 3.17], [7.02, 0.11, 8.55], [6.59, 2.7, 11.02], [11.16, 7.19, 5.46], [7.58, 11.28, 11.92], [6.82, 13.9, 13.67], [13.37, 13.76, 12.56], [0.96, 11.07, 8.66], [11.67, 5.51, 6.56], [3.73, 13.98, 1.86], [13.78, 12.69, 5.95], [8.02, 12.02, 6.35], [2.39, 11.54, 14.09], [12.7, 6.63, 10.3], [12.18, 1.15, 7.89], [6.14, 7.4, 11.99], [11.42, 13.48, 2.92], [1.69, 2.84, 1.46], [3.08, 8.82, 6.23], [5.22, 5.77, 11.34], [8.61, 12.78, 8.09], [12.42, 2.77, 2.29], [12.89, 7.8, 4.58], [3.21, 3.18, 10.75], [6.27, 6.13, 1.22], [6.19, 7.16, 2.95], [12.01, 12.91, 13.86], [14.1, 6.66, 13.45], [11.6, 10.07, 9.58], [12.86, 13.32, 10.63], [12.48, 3.06, 11.1], [5.53, 4.29, 7.6]], "Se": [[4.8, 2.67, 13.97], [13.48, 7.38, 1.36], [10.55, 3.89, 5.47], [9.01, 3.17, 7.05], [9.84, 8.74, 2.59], [9.72, 0.57, 11.04], [3.6, 9.59, 11.18], [8.45, 7.94, 9.74], [8.48, 5.73, 1.0], [13.82, 2.79, 0.56], [6.55, 10.37, 6.79], [8.97, 5.66, 10.11], [7.5, 5.05, 7.04], [1.03, 6.2, 7.47], [14.15, 2.14, 4.87], [6.66, 1.68, 3.14], [3.18, 8.73, 2.91], [0.96, 13.07, 7.74], [10.21, 10.46, 4.11], [10.69, 7.96, 12.82], [8.8, 2.68, 11.46], [2.73, 6.8, 8.91], [3.27, 1.43, 9.35], [4.32, 13.46, 6.72]]}}, "density": {"method": "The volume that VASP's r²SCAN+rVV10 gave after the learned potential's quench.", "known_error": "It was about 4% under the measured density in 32 chalcogenide glasses and films.", "g_per_cm3": 2.66}, "thermal_conductivity": {"method": "Calculated by the harmonic theory of Allen and Feldman, in r²SCAN+rVV10 without spin, by our plane-wave PAW DFT code. That relaxed the cell's atoms again at its volume, to 0.003 eV/Å, and found its force constants by perturbation theory, at 300 eV and Γ. They were interpolated to 4×4×4 wavevectors, with the long-ranged forces of the Born charges. A mode's diffusivity sums its couplings to the others by the heat flux, and we gave that sum's delta function a Gaussian's standard deviation of 0.55 meV, which is four spacings of the lower half of the modes. The modes have Bose–Einstein statistics, and the structure is frozen at every temperature. Anharmonicity, the long free paths of sound waves, any electrons' heat and a film's interfaces are left out.", "known_error": "It usually reads low, and it failed its check on changes. For about 35 chalcogenide glasses and films at room temperature, it gave a median of about 0.75 of the measured value, and 0.6 to 1.15 for eight in ten. Most bulk selenides read about 0.7, as did Ge₂Sb₂Te₅, the best-measured film, while one laboratory's films and two Te-rich glasses mostly read high. It followed the changes among bulk Ge–Ga–Se glasses, but among like tellurides it did worse than assuming none. Other temperatures are unchecked, and many such glasses soften or crystallise below 600 K.", "at_300_k_w_per_m_k": 0.128, "along_x_y_and_z_at_300_k_w_per_m_k": [0.115, 0.153, 0.114], "by_temperature_w_per_m_k": {"100 K": 0.116, "150 K": 0.123, "200 K": 0.125, "250 K": 0.127, "300 K": 0.128, "400 K": 0.129, "500 K": 0.129, "600 K": 0.129}}, "dielectric_response": {"method": "Perturbation theory in r²SCAN+rVV10 by our DFT code, on one shifted k-point, with the ions' part from the harmonic modes at Γ. One soft mode can dominate that part in a cell.", "known_error": "These weren't checked against measurements, and defect levels in a quenched cell's gap can inflate them. In 99 chalcogenide cells the electronic constant was a median 6% above that of a method in VASP, and the static one 9%.", "electronic_dielectric_constant": 5.32, "static_dielectric_constant": 5.99, "mean_born_charges_e": {"Ge": 2.32, "S": -0.19, "Se": 0.07}}, "run_times": ["r²SCAN+rVV10 relaxation, perturbation theory with a field and Allen–Feldman sums in our DFT code (100 atoms): 672 s on 16 vCPUs (AMD EPYC)."]}